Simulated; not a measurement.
{"formula": "Sr2ZnSnS5", "space_group": "Cmc2_1", "property": "relaxed structure and formation energy", "method": {"name": "r²SCAN", "program": "dft", "known_error": "On compounds other than oxides and halides in our tests, it missed measured formation enthalpies by 0.06 eV per atom and volumes by 1.6% on average. Its competing phases and elements may have used one too. Put on one zero, their energies agreed within 0.13 meV per atom in nine of ten, but about one magnetic run in fifty ended in another state."}, "notes": ["A learned potential took the relaxation's first steps, and DFT finished it. No distortion of lower symmetry was looked for, except any that an order of spins or orbitals brings, so the crystal may be unstable against one.", "The values with spin–orbit coupling rest on a further run, with no atom moved. All the others leave it out.", "The hull is built from a list of measured and predicted phases of these elements, in the same method. Most of those were relaxed by a learned potential and then loosely by DFT, which in a few left the potential's cell as it was.", "A label such as Sr1 counts that element's sites, in the structure's order.", "Our list of phases has no other structure of this formula, so none was compared."], "structure": {"cell": {"a": 3.918, "b": 17.262, "c": 12.41}, "sites": [["Sr", "4a", 0, 0.1022, 0], ["Sr", "4a", 0, 0.1266, 0.3679], ["Zn", "4a", 0, 0.4403, 0.2404], ["Sn", "4a", 0, 0.215, 0.6543], ["S", "4a", 0, 0.0655, 0.6369], ["S", "4a", 0, 0.278, 0.0125], ["S", "4a", 0, 0.3017, 0.2956], ["S", "4a", 0, 0.3582, 0.6772], ["S", "4a", 0, 0.4983, 0.9002]], "relaxed_in": "r²SCAN", "before_relaxation": {"source": "a calculated one from the Alexandria database", "space_group": "Cmc2_1", "cell": {"a": 3.945, "b": 17.363, "c": 12.528}, "sites": [["Sr", "4a", 0, 0.0994, 0], ["Sr", "4a", 0, 0.1262, 0.3638], ["Zn", "4a", 0, 0.4381, 0.2368], ["Sn", "4a", 0, 0.217, 0.6483], ["S", "4a", 0, 0.0667, 0.6322], ["S", "4a", 0, 0.2752, 0.0056], ["S", "4a", 0, 0.2997, 0.2887], ["S", "4a", 0, 0.3605, 0.674], ["S", "4a", 0, 0.4987, 0.8958]]}}, "values": {"formation_energy_eV_per_atom": -1.454, "energy_above_hull_meV_per_atom": 44, "cohesive_energy_eV_per_atom": 4.02, "band_gap_eV": 0.96, "gap_is_direct": true, "least_direct_gap_eV": 0.96, "density_g_per_cm3": 4.11, "volume_Å3_per_atom": 23.31, "magnetic_order": "none", "formation_energy_with_spin_orbit_eV_per_atom": -1.452, "band_gap_with_spin_orbit_eV": 0.96, "least_direct_gap_with_spin_orbit_eV": 0.96, "dimensions_of_bonding": 3, "is_polar": true, "nearest_neighbours_Å": {"Zn–S": 2.25, "Sn–S": 2.49, "Sr–S": 2.93}, "neighbours": {"Sr1": "8 S at 2.93 to 3.61 Å", "Sr2": "8 S at 2.94 to 3.50 Å", "Zn": "4 S (1 at 2.25, 2 at 2.34 and 1 at 2.49 Å) [ZnS₄, with angles of 96, 102, 113 and 120°]", "Sn": "6 S (1 at 2.49, 1 at 2.59 and 4 at 2.64 Å) [SnS₆ octahedron, angles 84 to 96°]", "S1": "2 Zn at 2.34 Å (113° apart), 1 Sn at 2.59 Å and 2 Sr at 3.36 and 3.50 Å", "S2": "2 Sn at 2.64 Å (96° apart) and 3 Sr (1 at 3.04 and 2 at 3.13 Å)", "S3": "1 Zn at 2.49 Å, 2 Sn at 2.64 Å and 3 Sr (1 at 3.15 and 2 at 3.61 Å)", "S4": "1 Sn at 2.49 Å and 4 Sr (2 at 3.02 and 2 at 3.08 Å)", "S5": "1 Zn at 2.25 Å and 4 Sr (2 at 2.93 and 2 at 2.94 Å)"}, "shortest_distances_of_other_pairs_Å": {"Zn–Sn": 3.49, "Sr–Zn": 3.84, "Sr–Sn": 3.87, "Sr–Sr": 3.92, "Zn–Zn": 3.92, "Sn–Sn": 3.92}, "lowest_mixture_of_other_formulas": [{"formula": "Sr2SnS4", "space_group": "Pnma", "share_of_atoms": 0.778, "formation_energy_eV_per_atom": -1.646, "structure_is_by_analogy": true}, {"formula": "ZnS", "space_group": "F-43m", "share_of_atoms": 0.222, "formation_energy_eV_per_atom": -0.982, "structure_is_from": "the Materials Project"}], "energy_above_that_mixture_meV_per_atom": 44}, "notes_on_the_results": {"notes": ["Through its 8 S, Sr1 shares faces with 3 Sr, edges with 3 Sr, 2 Zn and 3 Sn, and corners with 4 Sr, 2 Zn and 3 Sn. Through its 8 S, Sr2 shares faces with 3 Sr and 1 Sn, edges with 3 Sr and 2 Sn, and corners with 4 Sr, 5 Zn and 2 Sn. Through its 4 S, Zn shares edges with 2 Sr and 2 Sn, and corners with 7 Sr and 2 Zn (Zn–S–Zn 113°). Through its 6 S, Sn shares a face with 1 Sr, edges with 5 Sr, 2 Zn and 2 Sn, and corners with 5 Sr.", "The formation energy is relative to fcc Sr (ferromagnetic in r²SCAN, unlike the real metal; the moments lower that metal by about 8 meV per Sr atom), hcp Zn, grey Sn and orthorhombic S₈.", "The Sr₂SnS₄ in the mixture lies 16 meV per atom below a measured form, which is in space group Ama2 (COD 1536641).", "No moments survive from a start with parallel spins.", "The band gap is direct, at Γ.", "At its size, the gap in r²SCAN is typically 20 to 40% too narrow, by our tests, and can be under half the real one."]}, "run_times": {"relaxation_and_ground_state": ["The learned potential PET-MAD, first guess at the structure, which DFT may not use (18 atoms): 11 s on 4 vCPUs (AMD EPYC).", "r²SCAN single point, 3 runs (18 atoms): from 24 s (40 k-points) to 39 s (120 k-points) on 4 vCPUs (AMD EPYC), summing to 1.7 min.", "r²SCAN single point (18 atoms, 160 k-points): 22 s on 16 vCPUs (AMD EPYC).", "r²SCAN relaxation (18 atoms, 81 k-points, 7 steps): 22 s on 16 vCPUs (AMD EPYC).", "r²SCAN single point with band energies (18 atoms, 81 k-points, bands at 106 k-points): 33 s on 16 vCPUs (AMD EPYC).", "r²SCAN single point with band energies (18 atoms, 81 k-points, bands at 5 k-points): 31 s on 4 vCPUs (AMD EPYC).", "r²SCAN+SOC single point with band energies (18 atoms, 40 k-points, bands at 11 k-points): 40 s on 16 vCPUs (AMD EPYC).", "Together these used 41 vCPU-minutes."]}}